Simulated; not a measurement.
{"formula": "Ta5RuPt4", "space_group": "P4/mmm", "property": "Mössbauer parameters", "of": {"nucleus": "99Ru"}, "method": {"name": "r²SCAN", "program": "dft", "known_error": "In our tests its isomer shifts missed 11 measured ones by 0.06 mm/s on average, of a range of 1.9."}, "notes": ["The parameters are for atoms at rest. Velocities are for the γ ray of 89.4 keV. The coupling is eQVzz, for the excited level's tabulated quadrupole moment Q of +231 mb (Stone, IAEA, INDC(NDS)-0833, 2021).", "The isomer shift is against Ru metal, from the density at the nucleus by a straight line that is fitted to the measured shifts of 11 sites. Four of those are complex ions, which we calculated in salts of our own choice. We haven't compared this nucleus's calculated couplings with measured ones.", "Spin–orbit coupling is left out, which can move the gradients at and beside Ta and Pt. In our tests it moved some heavy elements' by next to nothing, and Bi's in Bi₂Se₃ by over half."], "structure": {"cell": {"a": 2.825, "c": 20.13}, "sites": [["Ta", "1a", 0, 0, 0], ["Ta", "2g", 0, 0, 0.2027], ["Ta", "2g", 0, 0, 0.4067], ["Ru", "1d", 0.5, 0.5, 0.5], ["Pt", "2h", 0.5, 0.5, 0.1014], ["Pt", "2h", 0.5, 0.5, 0.3031]], "relaxed_in": "r²SCAN", "starting_structure": "a calculated one from the Alexandria database"}, "values": {"sites": {"Ru": {"isomer_shift_mm_per_s": 0.09, "quadrupole_coupling_mm_per_s": 0.42, "Vzz_1e21_V_per_m2": 5.45, "asymmetry": 0, "Vzz_axis": "along c"}}}, "ground_state": {"method": "r²SCAN", "program": "dft", "energy_above_hull_meV_per_atom": 51, "magnetic_order": "none"}, "notes_on_the_results": {"notes": ["By Löwdin's projections, Ru's d orbitals hold 7.30 electrons, and dxy + dx²−y² − (dxz + dyz)/2 − dz² is +0.02, with z along the axis of Vzz. These counts move charge from anions to cations, so they compare only between sites with like neighbours, and to about 0.03 electron. A positive imbalance makes Vzz more positive, but uneven p orbitals, which aren't counted, often outweigh it."]}, "run_times": {"this_property": ["r²SCAN single point with electric field gradients (10 atoms, 2,646 k-points): 29 s on 16 vCPUs (AMD EPYC).", "r²SCAN single point with electric field gradients (10 atoms, 1,156 k-points): 39 s on 4 vCPUs (AMD EPYC).", "r²SCAN single point (10 atoms, 676 k-points): 35 s on 4 vCPUs (AMD EPYC).", "Together these used 13 vCPU-minutes."]}}